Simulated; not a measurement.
{"formula": "Sr2RhPd4Sn3", "space_group": "P-4m2", "property": "optical response and colour of a metal", "method": {"name": "r²SCAN", "program": "dft", "known_error": "In our tests on 21 metals, its reflectance near 633 nm missed the measured one by 4 percentage points in the median, but by 19 to 28 in copper, TiN and AuAl₂, and in an earlier test by 38 in VN."}, "notes": ["The spectrum is that of independent particles, without local fields or spin–orbit coupling. The free electrons' damping isn't calculated, but taken as 0.1 eV. The transitions between bands are smeared by 0.1 eV, and their lifetimes, which would smooth peaks and dips, are left out.", "A reflectance is a flat surface's at normal incidence, and the colour is that of its mirror reflection in daylight. They and ε are means over polarisations. The film is free-standing and has that mean ε, and the sunlight is AM1.5G. The sphere is far smaller than the wavelength, and a value for a range is a mean over photon energy.", "The lowest plasmon is taken as the first energy at which ε₁ rises through zero with an ε₂ under 2, or under 5 if that zero is sharp. The strongest peak of energy loss can lie far higher. Over 8 eV ε₁ often grazes zero, so the plasmon can be many eV wide, and another zero could have counted. Its energy hasn't been tested against measurement."], "values": {"unscreened_plasma_energy_of_free_electrons_eV": 4.23, "least_unscreened_plasma_energy_over_polarisations_eV": 2.83, "polarisation_of_plasmon_and_onset": "across c", "lowest_plasmon_eV": 12.2, "interband_onset_eV": null, "reflectance_percent": {"450 nm": 47, "550 nm": 58, "633 nm": 63, "650 nm": 63}, "permittivity_at_633_nm": {"ε1": -8.1, "ε2": 13}, "interband_ε2": {"0.5 eV": 61, "0.75 eV": 39, "1 eV": 24, "1.25 eV": 21, "1.5 eV": 18, "2 eV": 12, "3 eV": 7.3, "5 eV": 5.1}, "plasmonic_quality_−ε1/ε2_at_633_nm": 0.64, "colour_CIELAB": {"L*": 80, "a*": 2, "b*": 11, "C*": 11}, "sunlight_absorbed_by_an_opaque_piece_percent": 36, "daylight_through_a_10_nm_film_percent": 39, "width_of_hyperbolic_range_eV": 0.0, "absorption_of_a_small_sphere_in_water_um2_per_um3": {"400 to 700 nm": 29, "700 to 1350 nm": 6.0}, "mean_interband_ε2_from_800_to_2500_nm": 30}, "structure": {"cell": {"a": 4.386, "c": 11.428}, "sites": [["Sr", "2g", 0, 0.5, 0.2376], ["Rh", "1a", 0, 0, 0], ["Pd", "1c", 0.5, 0.5, 0.5], ["Pd", "1d", 0, 0, 0.5], ["Pd", "2g", 0, 0.5, 0.861], ["Sn", "1b", 0.5, 0.5, 0], ["Sn", "2g", 0, 0.5, 0.6302]], "relaxed_in": "r²SCAN", "starting_structure": "a calculated one from the Alexandria database"}, "ground_state": {"method": "r²SCAN", "program": "dft", "energy_above_hull_meV_per_atom": 108, "magnetic_order": "none"}, "notes_on_the_results": {"notes": ["The free electrons' plasma energy is 4.23 eV (4.8 across c and 2.8 along c). The plasmon is given for light polarised across c, where the crystal conducts best. That polarisation's ε₁ first rises through zero at 4.32 eV, but with an ε₂ of 5.3 that is too damped to count as a plasmon. The lowest zero that is sharp, or has little loss, is the plasmon at 12.20 eV.", "For light polarised across c, the ε₂ of the transitions between bands is already over 1 at 0.3 eV, the lowest energy that is looked at, so no onset is given. A clear window, in which it stays under 1 just above the plasmon, is looked for only where the plasmon lies under 5 eV.", "The absorption of a small sphere of it in water has no strong, clear peak between 0.5 and 5 eV, but rises to 72 μm² per μm³ by 5 eV. The sphere's plasmon needs ε₁ near −3.5 and a small ε₂.", "From 3.65 eV to 4.31 eV, ε₁ is negative for one polarisation and positive for another, and that is the widest of several such stretches. But to count as hyperbolic it has to be larger in size than ε₂ in both, and no such range is 0.05 eV wide. Within that stretch it comes nearest at 4.04 eV, where ε is −0.74 + 5.6i across c and 1.2 + 5.9i along c."]}, "run_times": {"this_property": ["r²SCAN single point with independent-particle optics (10 atoms, 294 k-points, 147-point k-mesh for the optics, 178 bands, k·p interpolation between the k-points): 2.1 min on 4 vCPUs (Intel Xeon)."]}}